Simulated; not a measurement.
{"formula": "Ca2CoSn8", "space_group": "P4/mmm", "property": "Mössbauer parameters", "of": {"nucleus": "119Sn"}, "method": {"name": "r²SCAN", "program": "dft", "known_error": "In our tests its isomer shifts missed 27 measured ones by 0.12 mm/s on average, and its splittings were typically a quarter off, and too large for tin(II)."}, "notes": ["The parameters are for atoms at rest. Velocities are for the γ ray of 23.87 keV. The splitting has the sign of eQVzz, for the excited level's tabulated quadrupole moment Q of −132 mb (Stone, IAEA, INDC(NDS)-0833, 2021). A site's number counts its element's sites in the structure's order.", "The hyperfine field rests on the calculated magnetic order, leaves out its orbital and dipolar parts, and isn't given as a value. At Sb in Pd₂MnSb it was 15% too large (Phys. Rev. C 13, OSTI 7362589).", "The isomer shift is against CaSnO₃ or SnO₂, from the density at the nucleus by a straight line that is fitted to the measured shifts of 27 sites. How well it ranks similar crystals hasn't been tested.", "Spin–orbit coupling is left out, which can move the gradients at and beside Sn. In our tests it moved some heavy elements' by next to nothing, and Bi's in Bi₂Se₃ by over half.", "The gradients are those of the magnetic state, whose order, uneven filling of the orbitals or slight distortion can give a site a gradient or an asymmetry that the structure's symmetry forbids.", "The remaining notes are on the crystal's structure and ground state.", "r²SCAN puts the magnetic metals Cr, Fe and Co too low in energy beside many of their compounds, so one that has been made can seem unstable, most of all where that element is among its competing phases. r²SCAN puts grey tin, the reference for Sn, about 0.1 eV per atom too far below white tin, the metal (against the real difference in Mehl et al., arXiv:2010.07168). So a metal's formation energy can be about 0.1 eV too high for each Sn atom, as our fit to measured intermetallics also finds, with a wide scatter. That changes its energy above the hull only where elemental Sn is a competing phase."], "caution": "The crystal's structure or ground state is in some doubt; see the notes after the results.", "structure": {"cell": {"a": 4.629, "c": 12.587}, "sites": [["Ca", "2g", 0, 0, 0.3036], ["Co", "1a", 0, 0, 0], ["Sn", "2e", 0, 0.5, 0.5], ["Sn", "2h", 0.5, 0.5, 0.3066], ["Sn", "4i", 0, 0.5, 0.1166]], "relaxed_in": "r²SCAN", "starting_structure": "a calculated one from the Alexandria database"}, "values": {"sites": {"Sn1": {"isomer_shift_mm_per_s": 2.54, "quadrupole_splitting_mm_per_s": -0.87, "Vzz_1e21_V_per_m2": 10.5, "asymmetry": 0.12, "Vzz_axis": "at right angles to c", "contact_hyperfine_field_T": null}, "Sn2": {"isomer_shift_mm_per_s": 2.63, "quadrupole_splitting_mm_per_s": -1.29, "Vzz_1e21_V_per_m2": 15.6, "asymmetry": 0, "Vzz_axis": "along c", "contact_hyperfine_field_T": null}, "Sn3": {"isomer_shift_mm_per_s": 2.29, "quadrupole_splitting_mm_per_s": -1.37, "Vzz_1e21_V_per_m2": 16.4, "asymmetry": 0.17, "Vzz_axis": "at right angles to c", "contact_hyperfine_field_T": null}}, "mean_isomer_shift_mm_per_s": 2.44}, "ground_state": {"method": "r²SCAN", "program": "dft", "energy_above_hull_meV_per_atom": 94, "magnetic_order": "antiferromagnetic", "kind_of_order_is_decided_in_this_method": false}, "notes_on_the_results": {"notes": ["At Sn1 the calculation gives a contact hyperfine field of zero.", "At Sn2 the calculation gives a contact hyperfine field of size 9.7 T.", "At Sn3 the calculation gives a contact hyperfine field of size 10.3 T.", "By Löwdin's projections, Sn1's valence shell holds 1.57 s and 2.55 p electrons, of which the p orbital along the axis of Vzz holds 0.74 electrons, and the two across it 0.90 each on average; Sn2's valence shell holds 1.58 s and 2.56 p electrons, of which the p orbital along the axis of Vzz holds 0.71 electrons, and the two across it 0.93 each on average; Sn3's valence shell holds 1.51 s and 2.61 p electrons, of which the p orbital along the axis of Vzz holds 0.75 electrons, and the two across it 0.93 each on average. These counts move charge from anions to cations, so they compare only between sites with like neighbours, and to about 0.03 electron. In our tests such counts followed large changes of a gradient, but not always those of about 10%. In a few test crystals an s electron was worth about +3.6 mm/s of shift, and a p electron −0.4.", "The remaining notes are on the crystal's structure and ground state.", "The magnetic order is undecided, since the lowest states are too close to rank with confidence. Only some starts reach its moments, and DFT often gives such a metal moments that the real one lacks, so this one's may not be real."]}, "run_times": {"this_property": ["r²SCAN single point with electric field gradients, 2 runs (22 atoms, spin-polarised): 80 s (162 k-points) and 1.9 min (392 k-points) on 16 vCPUs (AMD EPYC).", "r²SCAN single point (22 atoms, 196 k-points, spin-polarised): 73 s on 16 vCPUs (AMD EPYC).", "Together these used 71 vCPU-minutes."]}}